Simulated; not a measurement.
{"formula": "LaMgAgZn", "space_group": "F-43m", "property": "optical response and colour of a metal", "method": {"name": "r²SCAN", "program": "dft", "known_error": "In our tests on 21 metals, its reflectance near 633 nm missed the measured one by 4 percentage points in the median, but by 19 to 28 in copper, TiN and AuAl₂, and in an earlier test by 38 in VN."}, "notes": ["The spectrum is that of independent particles, without local fields or spin–orbit coupling. The free electrons' damping isn't calculated, but taken as 0.1 eV. The transitions between bands are smeared by 0.1 eV, and their lifetimes, which would smooth peaks and dips, are left out.", "A reflectance is a flat surface's at normal incidence, and the colour is that of its mirror reflection in daylight. They and ε are means over polarisations. The film is free-standing and has that mean ε, and the sunlight is AM1.5G. The sphere is far smaller than the wavelength, and a value for a range is a mean over photon energy. The dip is the lowest clear local minimum from 390 to 750 nm, and its place is only rough.", "r²SCAN puts the filled d bands of Ag too high, so any transitions from them begin too low, in a true metal by some tenths of an eV. r²SCAN misplaces the f levels of La, so the transitions from or to them are unreliable.", "The lowest plasmon is taken as the first energy at which ε₁ rises through zero with an ε₂ under 2, or under 5 if that zero is sharp. The strongest peak of energy loss can lie far higher."], "values": {"unscreened_plasma_energy_of_free_electrons_eV": 3.74, "lowest_plasmon_eV": 3.78, "interband_onset_eV": null, "width_of_clear_window_above_plasmon_eV": 0.0, "reflectance_percent": {"450 nm": 51, "550 nm": 54, "633 nm": 65, "650 nm": 66}, "permittivity_at_633_nm": {"ε1": -10, "ε2": 16}, "dip_in_reflectance": {"wavelength_nm": 510, "reflectance_percent": 49}, "interband_ε2": {"0.5 eV": 48, "0.75 eV": 34, "1 eV": 27, "1.25 eV": 24, "1.5 eV": 31, "2 eV": 14, "3 eV": 11, "5 eV": 5.9}, "plasmonic_quality_−ε1/ε2_at_633_nm": 0.65, "colour_CIELAB": {"L*": 80, "a*": 8, "b*": 5, "C*": 10}, "sunlight_absorbed_by_an_opaque_piece_percent": 40, "daylight_through_a_10_nm_film_percent": 34, "absorption_of_a_small_sphere_in_water_um2_per_um3": {"400 to 700 nm": 21, "700 to 1350 nm": 4.9}, "mean_interband_ε2_from_800_to_2500_nm": 31}, "structure": {"cell": {"a": 7.148}, "sites": [["La", "4a", 0, 0, 0], ["Mg", "4b", 0.5, 0.5, 0.5], ["Ag", "4c", 0.25, 0.25, 0.25], ["Zn", "4d", 0.75, 0.75, 0.75]], "relaxed_in": "r²SCAN", "starting_structure": "a calculated one from the Alexandria database"}, "ground_state": {"method": "r²SCAN", "program": "dft", "energy_above_hull_meV_per_atom": 5, "magnetic_order": "none"}, "notes_on_the_results": {"notes": ["The mean ε₁ first rises through zero at 1.21 eV, but with an ε₂ of 25 that is too damped to count as a plasmon. The lowest zero that is sharp, or has little loss, is the plasmon at 3.78 eV.", "Up to 8 eV, the mean ε₂ of the transitions between bands has local peaks of 32 at 1.6 eV, 9.0 at 4.2 eV and 3.5 at 7.5 eV. It is already over 1 at 0.3 eV, the lowest energy that is looked at, so no onset is given. It is over 1 at the plasmon, so no clear window, in which it would stay under 1, opens there.", "Between 0.5 and 5 eV, a small sphere of it in water absorbs with its most prominent peak at 3.60 eV, where its cross-section for each volume is 72 μm² per μm³ and ε is −2.1 + 4.9i. The sphere's plasmon needs ε₁ near −3.5 and a small ε₂."]}, "run_times": {"this_property": ["r²SCAN single point with independent-particle optics (4 atoms, 9×9×9 k-mesh, 66 bands, k·p interpolation between the k-points): 27 s on 4 vCPUs (AMD EPYC)."]}}